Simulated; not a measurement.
{"formula": "Bi10Mo3O24", "space_group": "C2", "property": "point defect", "of": {"defect": "interstitial Bi"}, "method": {"name": "HSE06 supercell at one k-point, with the atoms held where r²SCAN left them after a search in PBEsol, and corrected for its size", "program": "VASP 6.6.1, with our DFT code for the band gap and the permittivities, and pydefect 0.10.1 for the correction", "known_error": "This sort of defect wasn't checked systematically, but donors' levels deeper than 0.1 eV were 0.3 eV from measured ones on average, and anion vacancies' 0.5 eV."}, "notes": ["Charges from +5 to −3 were calculated, in a supercell of 74 atoms whose images lie 10.4 Å apart. There, at one mean-value k-point, away from Γ, VASP relaxed 30 defect structures with PBEsol, and then, with r²SCAN, the best at each charge that the defect held. A relaxation stops, often at its first step in the second functional, once it is predicted to gain under 4 meV more in the first or 8 meV in the second, and that gain is counted. One that runs out of steps may have up to 50 meV left. The size correction (after Kumagai and Oba) uses a static permittivity of 24 to 39 by axis.", "Only its likeliest places were calculated, so a lower one may have been missed. Only the nearest neighbours are listed, so longer bonds may be left out.", "The remaining notes are on the crystal's structure and ground state.", "With spin–orbit coupling a gap in r²SCAN is usually too narrow, so it needn't be nearer the real one than the gap without."], "caution": "The crystal's structure or ground state is in some doubt; see the notes after the results.", "structure": {"cell": {"a": 23.734, "b": 5.658, "c": 8.729, "beta": 95.89}, "sites": [["Bi", "4c", 0.0367, 0.0003, 0.324], ["Bi", "4c", 0.0759, 0.5, 0.5907], ["Bi", "4c", 0.1483, 0.4789, 0.2475], ["Bi", "4c", 0.1929, 0.9182, 0.5458], ["Bi", "4c", 0.2397, 0.4764, 0.8126], ["Mo", "2a", 0, 0.5169, 0], ["Mo", "4c", 0.1265, 0.9575, 0.9251], ["O", "2b", 0, 0.2047, 0.5], ["O", "2b", 0, 0.7186, 0.5], ["O", "4c", 0.0102, 0.3472, 0.8353], ["O", "4c", 0.06, 0.6987, 0.0512], ["O", "4c", 0.0757, 0.892, 0.7666], ["O", "4c", 0.1029, 0.2669, 0.405], ["O", "4c", 0.1086, 0.1364, 0.0813], ["O", "4c", 0.1084, 0.7557, 0.4247], ["O", "4c", 0.171, 0.7153, 0.9892], ["O", "4c", 0.1757, 0.1386, 0.8372], ["O", "4c", 0.1757, 0.5725, 0.6438], ["O", "4c", 0.222, 0.7493, 0.3478], ["O", "4c", 0.2231, 0.2642, 0.313]], "relaxed_in": "r²SCAN", "starting_structure": "a calculated one from the Materials Project"}, "values": {"host_band_gap_eV": 3.82, "stable_charges": [5, 3, 1, -1, -3], "further_charges_may_be_stable": true, "transition_levels": [{"charges": "+5/+3", "above_valence_band_eV": 0.45, "below_conduction_band_eV": 3.36}, {"charges": "+3/+1", "above_valence_band_eV": 2.36, "below_conduction_band_eV": 1.46}, {"charges": "+1/-1", "above_valence_band_eV": 2.71, "below_conduction_band_eV": 1.11}, {"charges": "-1/-3", "above_valence_band_eV": 3.11, "below_conduction_band_eV": 0.7}]}, "ground_state": {"method": "r²SCAN", "program": "our DFT code", "energy_above_hull_meV_per_atom": 0, "magnetic_order": "none"}, "notes_on_the_results": {"notes": ["VASP then ran HSE06 on nine of the defect's structures and on the perfect cell, with the atoms held. Those are the states that were stable in r²SCAN or might become so, and the hybrid hasn't tested any other charge. The valence-band top is the perfect cell's highest level, moved by r²SCAN's step from its k-point to the true top, and the gap of 3.8 eV is HSE06's by our DFT code. These values leave out spin–orbit coupling, which narrows the ground state's gap by 0.12 eV.", "As the Fermi level rises through the gap, the defect's charge goes from +5 to +3, then +1, then −1, then −3. (+5/+3) lies 0.45 eV above the valence-band top and 3.36 eV below the conduction-band bottom. It takes more than one electron at once (negative U), and there the charge +4 lies 0.12 eV higher. (+3/+1) lies 2.36 eV above the valence-band top and 1.46 eV below the conduction-band bottom. It takes more than one electron at once (negative U), and there the charge +2 lies 0.15 eV higher. (+1/−1) lies 2.71 eV above the valence-band top and 1.11 eV below the conduction-band bottom. It takes more than one electron at once (negative U), and there the charge 0 lies 0.30 eV higher. (−1/−3) lies 3.11 eV above the valence-band top and 0.70 eV below the conduction-band bottom. It takes more than one electron at once, but there the charge −2 lies 0.03 eV higher, so near that a negative U isn't shown.", "Counting from the valence-band top, the study from r²SCAN's energies, in the same gap, has (+5/+3) at 0.52 eV; (+3/+1) at 2.36 eV; (+1/−1) at 2.71 eV; (−1/−3) at 3.09 eV.", "At a charge of +3, it has 5 O at 2.22 to 2.60 Å, and one O atom has moved 1.2 Å away from it. At a charge of +1, it has 4 O at 2.26 to 2.59 Å, and 2 O atoms have moved 1.2 Å off their sites. At a charge of +5, it has 6 O at 2.10 to 2.18 Å, and one Bi atom has moved 1.2 Å away from it. At a charge of −1, it has 3 O at 2.33 to 2.81 Å, and 3 O atoms have moved 1.1 to 1.3 Å away from it. At a charge of −3, it has 1 Mo at 2.76 Å, 6 O at 2.88 to 3.26 Å and 3 Bi at 2.97 to 3.22 Å, and 2 O atoms have moved 1.5 to 1.7 Å away from it.", "At a charge of +5, +3, −1 and −3 at least one starting structure didn't settle, or rearranged the whole cell, and is left out. At a charge of +5 the correction for the cell's size is 2.2 eV. It takes the charge as a point, and hasn't been tested here at so high a charge, so what rests on that state is less sure than usual.", "In the study in r²SCAN, the last hole at a charge of +5 is bound hardly more deeply, if at all, than one that traps itself in the perfect crystal, which gains 0.48 eV with its self-interaction avoided. So it may belong or pass to the host, and that charge may not be stable. In the study in r²SCAN, the last electron at a charge of −3 is bound hardly more deeply, if at all, than one that traps itself in the perfect crystal, which gains 0.82 eV with its self-interaction avoided. So it may belong or pass to the host, and that charge may not be stable. In such a compound of Bi and Mo, HSE06's gap may be too wide as well as too narrow, and the levels' depths err with it.", "The remaining notes are on the crystal's structure and ground state.", "The ground state's band edges weren't searched for again with spin–orbit coupling, so its gap with that may be too wide.", "Without spin–orbit coupling, a wide gap in r²SCAN of an oxide of Bi is typically within about 10% of the measured edge of absorption."]}, "run_times": {"this_property": ["Our DFT code, r²SCAN single point (37 atoms, 25 k-points): 18 s on 16 vCPUs (AMD EPYC).", "Our DFT code, HSE06 single point with band energies (37 atoms, 15 k-points, bands at 4 k-points): 6.4 min on 16 vCPUs (AMD EPYC).", "Our DFT code, r²SCAN single point with band energies (37 atoms, 36 k-points, bands at 4 k-points): 24 s on 16 vCPUs (AMD EPYC).", "Our DFT code, r²SCAN DFPT Γ-point phonons, permittivity and Born charges with their ground state (37 atoms, 25 k-points, further k-points of its own for the field's response): 4.8 min on 16 vCPUs (AMD EPYC).", "Our DFT code, r²SCAN DFPT Γ-point phonons with their ground state (37 atoms, 80 k-points): 26 min on 16 vCPUs (AMD EPYC).", "pydefect, finite-size charge corrections, 46 runs: 2 to 3 s each on 4 vCPUs (AMD EPYC), summing to 1.7 min.", "Its runs, timed or not, include those on the perfect crystal, and the semilocal search for the defect's structures."]}}